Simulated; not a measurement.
{"formula": "Sc2SeS2", "space_group": "Immm", "property": "lattice thermal conductivity", "of": {"temperature_K": 600}, "method": {"name": "the phonons' Boltzmann equation with three-phonon, four-phonon and isotope scattering, and wave-like tunnelling between branches, on forces from r²SCAN", "program": "The DFT code, phono3py 4.13 and FourPhonon 1.3, with our own scripts for the force constants", "known_error": "In our test of r²SCAN near 300 K on 7 crystals with such strongly damped phonons, it was typically a factor of 1.4 from the measured value, and mostly too low."}, "notes": ["Se and S are ordered here on sites with like surroundings, over which a real sample may mix them at random. The conductivity is the ordered model's. Scattering by disorder is left out, so the disordered alloy's may be several times lower, above all where it mixes unlike masses.", "The conductivity is a mean over directions, for the perfect lattice as it is at 0 K, whether or not that survives to this temperature.", "The force constants were fitted to the forces in 138 randomly displaced supercells, with Born charges found by perturbation theory with r²SCAN.", "The strongest bonds set the cubic forces' share, which says little of a loosely held atom.", "The carriers' medians are weighted by the heat that each mode carries, and that of the free path needn't be the product of the other two. These medians follow whichever modes still carry the heat, so more scattering can raise them.", "Branches are counted from the lowest at each wavevector.", "The phonons' mesh has 2,470 wavevectors, and a listed mode's share of the heat is that of all its equivalent wavevectors together. The modes nearest Γ also stand for the longer waves that the mesh misses, so their shares, and those of the lowest frequencies, depend on the mesh. The four-phonon rates are sampled at random, so the lifetime and share of a mode that is scattered mostly that way can be far off.", "Tunnelling between branches is in the conductivity, and is left out of the shares of the heat and of the medians.", "The grains' walls are taken to scatter every phonon. The values by axis within one grain have the bulk crystal's tunnelling.", "Wavevectors q are in the reciprocal axes of the conventional cell.", "The remaining notes are on the crystal's structure and ground state.", "The gap in r²SCAN is typically 20 to 30% too narrow, by our tests."], "caution": "Some of these results are doubtful; see the notes after them.", "values": {"conductivity_W_per_m_K": 4.5, "conductivity_by_axis_W_per_m_K": {"a": 5.7, "b": 4.5, "c": 3.4}, "isotopically_pure_conductivity_W_per_m_K": 4.6, "conductivity_in_100_nm_grains_W_per_m_K": 3.1, "conductivity_by_axis_within_one_100_nm_grain_W_per_m_K": {"a": 3.9, "b": 3.2, "c": 2.0}, "frequency_below_which_heat_is_carried_in_100_nm_grains_cm-1": {"50%": 99, "90%": 213}, "percent_of_heat_by_the_lowest_three_branches_in_100_nm_grains": 60, "lattice_thermal_diffusivity_mm2_per_s": 2.6, "isochoric_heat_capacity_MJ_per_m3_K": 1.77, "heat_carriers": {"median_free_path_nm": 16, "median_speed_km_per_s": 2.9, "median_lifetime_ps": 5.6, "percent_of_heat_capacity_that_carries_half_the_heat": 1.6}, "frequency_below_which_heat_is_carried_cm-1": {"50%": 69, "90%": 184}, "percent_of_heat_by_frequency_cm-1": {"0 to 50": 42, "50 to 100": 24, "100 to 150": 18, "150 to 200": 8, "200 to 250": 3, "250 to 300": 3, "over 300": 3}, "percent_of_heat_by_branch": {"1": 22, "2": 27, "3": 23, "4": 9, "5": 5, "6": 3, "7 to 15": 11}, "modes_that_carry_the_most_heat": [{"branch": 1, "at": "q = (1/19, 0, 0)", "equivalent_wavevectors": 2, "frequency_cm-1": 16, "speed_km_per_s": 3.3, "lifetime_ps": 340, "percent_of_heat": 4.0}, {"branch": 2, "at": "q = (0, 1/13, 0)", "equivalent_wavevectors": 2, "frequency_cm-1": 16, "speed_km_per_s": 3.2, "lifetime_ps": 300, "percent_of_heat": 3.9}, {"branch": 3, "at": "q = (0, 0, 1/5)", "equivalent_wavevectors": 2, "frequency_cm-1": 27, "speed_km_per_s": 4.8, "lifetime_ps": 96, "percent_of_heat": 3.1}, {"branch": 1, "at": "q = (1/19, 0, 1/5)", "equivalent_wavevectors": 4, "frequency_cm-1": 21, "speed_km_per_s": 2.9, "lifetime_ps": 160, "percent_of_heat": 2.8}, {"branch": 2, "at": "q = (1/19, 0, 1/5)", "equivalent_wavevectors": 4, "frequency_cm-1": 23, "speed_km_per_s": 3.2, "lifetime_ps": 120, "percent_of_heat": 2.7}, {"branch": 1, "at": "q = (0, 1/13, 0)", "equivalent_wavevectors": 2, "frequency_cm-1": 12, "speed_km_per_s": 2.5, "lifetime_ps": 320, "percent_of_heat": 2.5}, {"branch": 1, "at": "q = (0, 0, 1/5)", "equivalent_wavevectors": 2, "frequency_cm-1": 14, "speed_km_per_s": 2.5, "lifetime_ps": 290, "percent_of_heat": 2.5}, {"branch": 3, "at": "q = (1/19, 0, 0)", "equivalent_wavevectors": 2, "frequency_cm-1": 30, "speed_km_per_s": 6.3, "lifetime_ps": 48, "percent_of_heat": 2.1}], "heat_capacity_weighted_anharmonic_linewidth_percent_of_frequency": 4.0, "that_linewidth_without_four_phonon_scattering_percent": 2.1, "cubic_forces_at_classical_thermal_displacements_percent_of_harmonic": 25, "four_phonon_percent_of_heat_carrying_phonons_scattering": 21, "tunnelling_percent_of_conductivity": 5}, "structure": {"cell": {"a": 3.765, "b": 5.112, "c": 11.86}, "sites": [["Sc", "4i", 0, 0, 0.1631], ["Se", "2b", 0, 0.5, 0.5], ["S", "4j", 0.5, 0, 0.3098]], "relaxed_in": "r²SCAN", "starting_structure": "a calculated one, made by putting other elements into a structure from the Materials Project or the Crystallography Open Database and relaxing it with the learned potential PET-OMat"}, "ground_state": {"method": "r²SCAN", "program": "dft", "energy_above_hull_meV_per_atom": 13, "magnetic_order": "none"}, "notes_on_the_results": {"notes": ["The conductivity would be 31% higher without four-phonon scattering, and unchanged in the relaxation-time approximation.", "Our own correction for the longest sound waves, which phono3py's mesh samples poorly, gives 11% of the conductivity.", "Tunnelling isn't calculated again for the mean values without four-phonon scattering, with one isotope of each element and in grains, but is held at 0.22 W/(m K).", "By the fitted force constants, the lowest optical mode at Γ is 78 cm⁻¹, moving the atoms mostly along b, with 66% of its kinetic energy on Se, 23% on Sc and 11% on S; and the lowest mode of the waves that double the cell, at q = (0, 1/2, 1/2), is 45 cm⁻¹, with 79% of its kinetic energy on Se and 11% on Sc.", "At 600 K its phonons are strongly damped. Heat then also shifts their frequencies, which is left out, and can change the value by a third or more.", "A separate calculation of its harmonic spectrum, by frozen waves, found no imaginary mode at its own wavevectors."]}, "run_times": {"this_property": ["Drawing of randomly displaced supercells: 1 s on 4 vCPUs (AMD EPYC).", "r²SCAN single point, 138 runs: from 11 s (20 atoms, 12 k-points) to 33 s (25 atoms, 20 k-points) on 4 vCPUs (AMD EPYC), summing to 46 min.", "r²SCAN single point, 4 runs (30 atoms, 3×3×3 k-mesh): 17 to 24 s each on 16 vCPUs (AMD EPYC), summing to 78 s.", "r²SCAN DFPT permittivity and Born charges with their ground state (5 atoms, 144 k-points, further k-points of its own for the field's response): 41 s on 4 vCPUs (AMD EPYC).", "phono3py and FourPhonon, phonon Boltzmann transport with three-phonon scattering and randomly sampled four-phonon processes, after a fit of force constants to given forces (5 atoms, 2,470 three-phonon q-points): 5.8 min on 16 vCPUs (AMD EPYC).", "Together these used 5.0 vCPU-hours."]}}